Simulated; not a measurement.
{"formula": "Rb3Cr2NpSe6", "space_group": "C2/m", "property": "electric field gradients and quadrupole couplings", "method": {"name": "r²SCAN+rVV10", "program": "dft", "known_error": "In our tests on 74 crystals, none a known magnet or with a U, 83 quadrupole couplings lay typically 10% from the measured ones, but small ones can be far off, and in four salts with nearly degenerate d orbitals Fe's Mössbauer splittings were mostly 1.6 to 3 times too large."}, "notes": ["The gradients are for atoms at rest. Vzz is the tensor's principal value of largest size. A coupling is the size of eQVzz/h, for the isotope's tabulated quadrupole moment Q (Stone, IAEA, INDC(NDS)-0833, 2021). A site's number counts its element's sites in the structure's order.", "Spin–orbit coupling is left out, which can move the gradients at and beside Np. In our tests it moved some heavy elements' by next to nothing, and Bi's in Bi₂Se₃ by over half.", "The gradients are those of the magnetic state, whose order, uneven filling of the orbitals or slight distortion can give a site a gradient or an asymmetry that the structure's symmetry forbids. Where it makes a site's atoms differ, the largest is given. An NQR line leaves out the hyperfine field of that order, which would split it.", "The remaining notes are on the crystal's structure and ground state.", "A partly filled 5f shell has several states in r²SCAN, and a calculation can end in one that is up to 0.1 eV per atom above the lowest, with another gap and another ranking of the magnetic orders.", "The ground state's moments on neptunium are the spins alone, without the orbital moments that spin–orbit coupling brings. The real moments on neptunium, and their order, may be quite different, or they may vanish.", "r²SCAN puts the filled 5f levels of neptunium too high and the empty ones too low, so the real gap may be much wider than r²SCAN's.", "With spin–orbit coupling a gap in r²SCAN+rVV10 is usually too narrow, so it needn't be nearer the real one than the gap without.", "r²SCAN+rVV10 can choose the wrong magnetic order, or give one to a crystal that really has none."], "caution": "The crystal's structure or ground state is in some doubt; see the notes after the results.", "values": {"sites": {"Rb1": {"Vzz_1e21_V_per_m2": -9.2, "asymmetry": 0.07, "Vzz_axis": "at 28° to its shortest bond (to Se)", "isotope": "87Rb", "quadrupole_coupling_size_MHz": 29.7, "highest_NQR_line_MHz": 14.9}, "Rb2": {"Vzz_1e21_V_per_m2": -8.6, "asymmetry": 0.05, "Vzz_axis": "at 39° to its shortest bond (to Se)", "isotope": "87Rb", "quadrupole_coupling_size_MHz": 27.8, "highest_NQR_line_MHz": 13.9}, "Cr": {"Vzz_1e21_V_per_m2": -0.46, "asymmetry": 0.38, "isotope": "53Cr", "quadrupole_coupling_size_MHz": 1.67, "highest_NQR_line_MHz": 0.855}, "Np": {"Vzz_1e21_V_per_m2": null}, "Se1": {"Vzz_1e21_V_per_m2": -14.2, "asymmetry": 0.34}, "Se2": {"Vzz_1e21_V_per_m2": -14.2, "asymmetry": 0.29}}}, "structure": {"cell": {"a": 6.866, "b": 11.885, "c": 8.203, "beta": 106.35}, "sites": [["Rb", "2a", 0, 0, 0], ["Rb", "4g", 0, 0.3425, 0], ["Cr", "4h", 0, 0.167, 0.5], ["Np", "2d", 0, 0.5, 0.5], ["Se", "4i", 0.1981, 0, 0.6824], ["Se", "8j", 0.2438, 0.3184, 0.6858]], "relaxed_in": "r²SCAN+rVV10", "starting_structure": "a calculated one from the Alexandria database"}, "ground_state": {"method": "r²SCAN+rVV10", "program": "dft", "energy_above_hull_meV_per_atom": 44, "magnetic_order": "ferromagnetic", "kind_of_order_is_decided_in_this_method": false}, "notes_on_the_results": {"notes": ["In 10²¹ V/m², Vzz comes out as +12.0 (asymmetry 0.14) at Np. That isn't given as a value, since the f shell may be partly filled, and this calculation can't be relied on for which of its orbitals are filled.", "The remaining notes are on the crystal's structure and ground state.", "The magnetic order is undecided, since the lowest states are too close to rank with confidence.", "The gap depends on the order: in r²SCAN+rVV10 and on the same k-points, another state, with opposed spins and no net moment, has a gap that is 0.12 eV wider."]}, "run_times": {"this_property": ["r²SCAN+rVV10 single point with electric field gradients (12 atoms, 128 k-points, spin-polarised): 45 s on 16 vCPUs (AMD EPYC)."]}}